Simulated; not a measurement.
{"formula": "Ba3Ti2TaO9", "space_group": "P-3m1", "property": "relaxed structure and formation energy", "method": {"name": "r²SCAN+U (U = 1.4 eV on Ti)", "program": "dft", "known_error": "On oxides and halides with a U in our tests, it missed measured formation enthalpies by 0.03 eV per atom and volumes by 1% on average. Its competing phases and elements may have used any of our builds. Put on one zero, their energies agreed within 0.13 meV per atom in nine of ten, but about one magnetic run in fifty ended in another state."}, "notes": ["The values with spin–orbit coupling rest on a further run, with no atom moved and the spins started along c. All the others leave it out.", "The hull is built from a list of measured and predicted phases of these elements, in the same method. Most of those were relaxed by a learned potential and then loosely by DFT, which in a few left the potential's cell as it was.", "The energies of the metals with a U, and of O₂, F₂ and Cl₂, each have a shift that is fitted to measured formation enthalpies.", "The states at the Fermi level are averaged over about 0.1 eV.", "A label such as Ba1 counts that element's sites, in the structure's order.", "The formation energy is relative to bcc Ba, Ti's fitted energy, bcc Ta and O₂'s fitted energy.", "Our list of phases has no other structure of this formula, so none was compared.", "r²SCAN+U can choose the wrong magnetic order, or give one to a crystal that really has none.", "A U can give moments to a compound with one d electron that really has none, as it does the metal SrVO₃, and VO₂, whose ions really pair."], "caution": "Some of these results are doubtful; see the notes after them.", "structure": {"cell": {"a": 5.721, "c": 6.99}, "sites": [["Ba", "1a", 0, 0, 0], ["Ba", "2d", "1/3", "2/3", 0.3312], ["Ti", "2d", "1/3", "2/3", 0.8432], ["Ta", "1b", 0, 0, 0.5], ["O", "3e", 0.5, 0, 0], ["O", "6i", 0.1653, 0.8347, 0.6656]], "relaxed_in": "r²SCAN+U (U = 1.4 eV on Ti)", "before_relaxation": {"source": "a guess, made by putting other elements into another crystal's structure, and relaxing or resizing it with learned potentials", "space_group": "P-3m1", "cell": {"a": 5.703, "c": 6.992}, "sites": [["Ba", "1a", 0, 0, 0], ["Ba", "2d", "1/3", "2/3", 0.3319], ["Ti", "2d", "1/3", "2/3", 0.8431], ["Ta", "1b", 0, 0, 0.5], ["O", "3e", 0.5, 0, 0], ["O", "6i", 0.1659, 0.8341, 0.666]]}}, "values": {"formation_energy_eV_per_atom": -3.397, "energy_above_hull_meV_per_atom": 3, "band_gap_eV": 0.0, "states_at_fermi_level_per_eV_per_atom": 0.14, "unenhanced_sommerfeld_coefficient_mJ_per_K2_per_mol_of_atoms": 0.33, "density_g_per_cm3": 6.98, "volume_Å3_per_atom": 13.21, "magnetic_order": "ferromagnetic", "kind_of_order_is_decided_in_this_method": false, "net_moment_μB_per_formula_unit": 1.0, "formation_energy_with_spin_orbit_eV_per_atom": -3.396, "band_gap_with_spin_orbit_eV": 0.0, "states_at_fermi_level_with_spin_orbit_per_eV_per_atom": 0.14, "dimensions_of_bonding": 3, "is_polar": false, "nearest_neighbours_Å": {"Ti–O": 1.98, "Ta–O": 2.01, "Ba–O": 2.84}, "neighbours": {"Ba1": "12 O (6 at 2.85 and 6 at 2.86 Å) [BaO₁₂ cuboctahedron]", "Ba2": "12 O (3 at 2.84, 6 at 2.86 and 3 at 2.87 Å) [BaO₁₂ cuboctahedron]", "Ti": "6 O (3 at 1.98 and 3 at 2.08 Å) [TiO₆ octahedron]", "Ta": "6 O at 2.01 Å [TaO₆ octahedron]", "O1": "2 Ti at 1.98 Å (180° apart) and 4 Ba (2 at 2.84 and 2 at 2.86 Å)", "O2": "1 Ta at 2.01 Å, 1 Ti at 2.08 Å (Ta–O–Ti 179°) and 4 Ba (1 at 2.85, 2 at 2.86 and 1 at 2.87 Å)"}, "shortest_distances_of_other_pairs_Å": {"Ba–Ti": 3.41, "Ba–Ta": 3.49, "Ti–Ti": 3.96}, "lowest_mixture_of_other_formulas": [{"formula": "Ba2TiTaO6", "space_group": "Immm", "share_of_atoms": 0.667, "formation_energy_eV_per_atom": -3.394, "structure_is_from": "OQMD"}, {"formula": "BaTiO3", "space_group": "R3m", "share_of_atoms": 0.333, "formation_energy_eV_per_atom": -3.412, "structure_is_from": "the Materials Project"}], "energy_above_that_mixture_meV_per_atom": 3}, "notes_on_the_results": {"notes": ["A learned potential took the relaxation's first steps, and DFT finished it. Its relaxation looked for no distortion of lower symmetry, except any that an order of spins or orbitals brings. A separate calculation of its harmonic phonons, in the same method, gave an imaginary mode. That may mean that the crystal would distort at 0 K, but in a metal or a magnet it can also be only an error of that calculation. These values are for the structure as given.", "Through its 12 O, Ba1 shares faces with 6 Ba, 6 Ti and 2 Ta, and corners with 12 Ba. Through its 12 O, Ba2 shares faces with 6 Ba, 5 Ti and 3 Ta, and corners with 12 Ba. Through its 6 O, Ti shares faces with 8 Ba, and corners with 3 Ti (Ti–O–Ti 180°) and 3 Ta. Through its 6 O, Ta shares faces with 8 Ba, and corners with 6 Ti.", "The relaxed crystal is itself among the listed phases, one built by analogy with a form of Ba₃Ti₂NbO₉.", "The magnetic order is undecided, since the lowest states are too close to rank with confidence.", "The Ti ions lie on a symmetry axis and, by a rough count from the net moment, may have their d level partly filled, and no run started from a Jahn–Teller distortion that alternates from ion to ion. So r²SCAN+U could have missed a gap that needs such a distortion, or an order of the orbitals or charges.", "Occupations of the d shells' natural orbitals, out of 1 for each spin, with U = 1.4 eV on Ti: Ti, majority 0.42, 0.26 × 2, 0.24 × 2 and minority 0.24 × 2, 0.13 × 3.", "The electrons with a U may settle in several states, and this is the lowest that a search found in this cell.", "Its Fermi level lies about 0.8 eV above a gap of about 2.2 eV, with 1 electron between them for every 15 atoms.", "The crystal comes out as a metal with its U, which suits insulators: a U favours moments, and an order of charges or orbitals that would open a gap can be missed."]}, "run_times": {"relaxation_and_ground_state": ["The learned potential PET-MAD, first guess at the structure, which DFT may not use (15 atoms): 11 s on 4 vCPUs (AMD EPYC).", "r²SCAN+U single point, 2 runs (15 atoms, 4×4×4 k-mesh, spin-polarised): 16 to 20 s each on 4 vCPUs (AMD EPYC).", "r²SCAN+U single point (60 atoms, 48 k-points, spin-polarised): 7.7 min on 16 vCPUs (AMD EPYC).", "r²SCAN+U search for the lowest filling of the orbitals, 2 runs (15 atoms, 18 k-points, spin-polarised, light settings): 8 to 50 s each on 4 vCPUs (AMD EPYC).", "r²SCAN+U relaxation, 4 runs: from 22 s (15 atoms, 243 k-points, spin-polarised, 6 steps) to 2.1 min (60 atoms, 144 k-points, 6 steps) on 16 vCPUs (AMD EPYC), summing to 5.3 min.", "r²SCAN+U single point, 6 runs (15 atoms, light settings): from 7 s (36 k-points, spin-polarised) to 26 s (144 k-points, spin-polarised) on 4 vCPUs (AMD EPYC), summing to 85 s.", "r²SCAN+U single point, 13 runs (spin-polarised): from 12 s (30 atoms, 72 k-points, light settings) to 2.4 min (60 atoms, 144 k-points) on 16 vCPUs, summing to 9.7 min.", "r²SCAN+U relaxation (60 atoms, 48 k-points, spin-polarised, 9 steps): 26 min on 32 vCPUs (AMD EPYC).", "r²SCAN+U single point with band energies, 2 runs (15 atoms, 576 k-points, spin-polarised): 14 s (bands at 6 k-points) and 28 s (bands at 131 k-points) on 16 vCPUs (AMD EPYC).", "r²SCAN+U single point with density of states (15 atoms, 5×5×5 k-mesh, 10×10×10 k-mesh for the density of states, spin-polarised): 16 s on 16 vCPUs (AMD EPYC).", "r²SCAN+U+SOC single point with density of states (15 atoms, 5×5×5 k-mesh, 10×10×10 k-mesh for the density of states): 1.9 min on 16 vCPUs (AMD EPYC).", "Together these used 21 vCPU-hours."]}}